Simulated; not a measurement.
{"formula": "C2H4F7OSb", "space_group": "P2_1/c", "property": "relaxed structure and formation energy", "method": {"name": "r²SCAN+rVV10", "program": "dft", "known_error": "On molecular and organic crystals with hydrogen in our tests, none with a Hubbard U, it put 14 formation energies 0.1 eV per atom below their measured enthalpies, and made volumes 5% too small, on average. Its competing phases and elements may have used any of our builds. Put on one zero, their energies agreed within 0.13 meV per atom in nine of ten, but about one magnetic run in fifty ended in another state."}, "notes": ["The values with spin–orbit coupling rest on a further run, with no atom moved. All the others leave it out.", "The hull is built from a list of measured and predicted phases of these elements, in the same method. Most of those were relaxed by a learned potential and then loosely by DFT, which in a few left the potential's cell as it was.", "The formation energy leaves out zero-point energy, which matters with so much hydrogen.", "The cohesive energy is relative to free atoms, and not to free molecules.", "An organic compound can lie far above the hull and still keep, since its bonds change only over high barriers.", "The groups are judged by their atoms' distances, and leave out bonds to metals.", "A label such as H1 counts that element's sites, in the structure's order.", "Our list of phases has no other structure of this formula, so none was compared.", "In a crystal of molecules, the gap in r²SCAN+rVV10 was typically 35 to 45% narrower than by G₀W₀ in our tests."], "structure": {"cell": {"a": 9.891, "b": 7.277, "c": 9.948, "beta": 112.29}, "sites": [["Sb", "4e", 0.2356, 0.2373, 0.1686], ["H", "4e", 0.0206, 0.7267, 0.1945], ["H", "4e", 0.3942, 0.6269, 0.9623], ["H", "4e", 0.4029, 0.6417, 0.5289], ["H", "4e", 0.4165, 0.6818, 0.3562], ["C", "4e", 0.1391, 0.7292, 0.2386], ["C", "4e", 0.3719, 0.7291, 0.4341], ["O", "4e", 0.2098, 0.7149, 0.3703], ["F", "4e", 0.0806, 0.0948, 0.6463], ["F", "4e", 0.1244, 0.1325, 0.986], ["F", "4e", 0.1443, 0.0704, 0.2562], ["F", "4e", 0.2029, 0.7472, 0.149], ["F", "4e", 0.3222, 0.0931, 0.5823], ["F", "4e", 0.341, 0.157, 0.852], ["F", "4e", 0.3874, 0.0649, 0.1984]], "relaxed_in": "r²SCAN+rVV10", "before_relaxation": {"source": "a measured one from the Crystallography Open Database", "space_group": "P2_1/c", "cell": {"a": 9.942, "b": 7.454, "c": 10.297, "beta": 111.27}, "sites": [["Sb", "4e", 0.2336, 0.2444, 0.1566], ["H", "4e", 0.0738, 0.7313, 0.2295], ["H", "4e", 0.3948, 0.6654, 0.9427], ["H", "4e", 0.4051, 0.674, 0.4753], ["H", "4e", 0.4143, 0.7217, 0.3646], ["C", "4e", 0.144, 0.7375, 0.2483], ["C", "4e", 0.3731, 0.7427, 0.4268], ["O", "4e", 0.2138, 0.7307, 0.3736], ["F", "4e", 0.0895, 0.0895, 0.6532], ["F", "4e", 0.1173, 0.1573, 0.9821], ["F", "4e", 0.1447, 0.0805, 0.2404], ["F", "4e", 0.2044, 0.7478, 0.1591], ["F", "4e", 0.3179, 0.0893, 0.5737], ["F", "4e", 0.3461, 0.1657, 0.832], ["F", "4e", 0.3749, 0.0735, 0.1689]]}}, "values": {"formation_energy_eV_per_atom": -1.527, "energy_above_hull_meV_per_atom": 185, "cohesive_energy_eV_per_atom": 3.97, "band_gap_eV": 6.03, "gap_is_direct": true, "least_direct_gap_eV": 6.03, "density_g_per_cm3": 3.0, "volume_Å3_per_atom": 11.04, "magnetic_order": "none", "formation_energy_with_spin_orbit_eV_per_atom": -1.524, "band_gap_with_spin_orbit_eV": 6.03, "least_direct_gap_with_spin_orbit_eV": 6.03, "covalent_groups_of_non_metals_per_formula_unit": {"C2H4FO": 1}, "dimensions_of_bonding": 0, "is_polar": false, "nearest_neighbours_Å": {"H–C": 1.08, "C–O": 1.23, "C–F": 1.28, "Sb–F": 1.88}, "neighbours": {"Sb": "6 F (1 at 1.88, 3 at 1.89 and 2 at 1.91 Å) [SbF₆ octahedron]", "H1, H2, H3 and H4": "1 C at 1.08 to 1.09 Å", "C1": "1 H at 1.08 Å, 1 O at 1.23 Å and 1 F at 1.28 Å (O–C–F 121°)", "C2": "3 H (2 at 1.08 and 1 at 1.09 Å) and 1 O at 1.49 Å", "O": "2 C at 1.23 and 1.49 Å (122° apart)", "F1, F2, F3, F5, F6 and F7": "1 Sb at 1.88 to 1.91 Å", "F4": "1 C at 1.28 Å"}, "lowest_mixture_of_other_formulas": [{"formula": "(H3O)SbF6", "space_group": "I2_13", "share_of_atoms": 0.733, "formation_energy_eV_per_atom": -2.029, "structure_is_from": "the Materials Project"}, {"formula": "HF", "space_group": "Cmc2_1", "share_of_atoms": 0.133, "formation_energy_eV_per_atom": -1.678, "structure_is_from": "our own calculations"}, {"formula": "C", "share_of_atoms": 0.133}], "energy_above_that_mixture_meV_per_atom": 185}, "measured": ["The calculation began from the structure of COD 4321810 (Inorganic Chemistry, 1999, doi:10.1021/ic981212o)."], "notes_on_the_results": {"notes": ["DFT reaches this structure both by itself and after a learned potential has taken the relaxation's first steps. No distortion of lower symmetry was looked for, except any that an order of spins or orbitals brings, so the crystal may be unstable against one.", "Its volume ends 7% smaller than in the measured structure from which it began. The calculation leaves out thermal and zero-point expansion.", "The strongest bonds, judged by their lengths, form separate C₂H₄OF and SbF₆ groups, and the shortest contact between those is H–F at 2.09 Å. Between atoms other than H it is C–F at 2.49 Å.", "The formation energy is relative to rhombohedral Sb, H₂ molecules, graphite, O₂ molecules and F₂ molecules.", "No moments survive from a start with parallel spins.", "The band gap is direct, at a point near k = (0.02, 0.44, 0.03). The valence bands are as high at Γ, to within 0.01 eV. Here k is in the reciprocal axes of the conventional cell."]}, "run_times": {"relaxation_and_ground_state": ["The learned potential PET-MAD, first guess at the structure, which DFT may not use (60 atoms): 25 s on 4 vCPUs (Intel Xeon).", "r²SCAN+rVV10 single point, 3 runs (60 atoms): from 16 s (12 k-points) to 27 s (18 k-points, spin-polarised) on 16 vCPUs (Intel Xeon), summing to 67 s.", "r²SCAN+rVV10 relaxation, 4 runs (60 atoms): from 23 s (12 k-points, 3 steps) to 37 s (12 k-points, 12 steps) on 16 vCPUs, summing to 2.0 min.", "r²SCAN+rVV10 single point with band energies, 4 runs (60 atoms, 18 k-points): from 21 s (bands at 30 k-points) to 73 s (bands at 69 k-points) on 16 vCPUs (Intel Xeon), summing to 2.3 min.", "r²SCAN+rVV10+SOC single point with band energies (60 atoms, 12 k-points, bands at 14 k-points): 57 s on 16 vCPUs (Intel Xeon).", "Together these used 1.7 vCPU-hours."]}}